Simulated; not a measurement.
{"formula": "WRu7", "space_group": "P-6m2", "property": "barrier to an atom's migration", "of": {"atom": "Ru", "mechanism": "vacancy", "path": "the easiest that leads in all three directions"}, "method": {"name": "r²SCAN in a supercell, on paths from nudged elastic bands in the learned potential PET-MAD", "program": "The DFT code, with UPET 0.3.1 and ASE 3.30 for the paths"}, "notes": ["The barrier is the least energy, above the lowest form of one isolated vacancy, at which the hops that were found join into one network in three directions. The energy to make the vacancy, its binding to other defects, and zero-point motion are left out.", "The supercell has 48 atoms and repeats every 8.6 Å, with the crystal's lattice held. The vacancy is neutral, since the crystal is a metal.", "The potential's own values and the size corrections come from structures that the learned potential PET-MAD relaxed and DFT didn't. The potential was trained on r²SCAN.", "Only hops between Ru's own sites were tried, though in an alloy a path through another element's may be lower.", "Each energy has its own size correction, for the strain between the defect and its periodic copies, which the potential finds in a cell of 288 atoms.", "An element's sites are numbered in the order in which the structure lists them.", "Fixed settings of the search for hops, unless a run says otherwise: BFGS relaxes the defect's forms to 0.015 eV/Å or for 150 steps, whichever comes first. A band starts with 5 to 9 images between its ends, and has springs of 1 eV/Å² and the improved tangent. FIRE moves it to 0.3 eV/Å or for 25 steps, and then, with its top image climbing and looser limits for the others, to 0.04 eV/Å or for 80 steps. A band that passes a resting place is split there. A top image that hasn't settled is then moved on its own, by BFGS. A hop is given up if its ends relax to other places, if over 0.12 eV/Å is left on its top image, or if an atom jumps over 2.2 Å between images. In a larger cell BFGS relaxes each form and saddle to 0.01 eV/Å or for 110 steps, with a saddle kept from moving along its band. Any band still running 120 minutes into the search is stopped, and so is any relaxation at 180 minutes.", "Fixed settings of DFT's correction of a hop: it takes up to 10 quasi-Newton steps, which start from the potential's force constants and move no atom over 0.2 Å. They end once the next is predicted to change the energy by under 0.02 eV, or 0.06 after the last that is allowed, and that change is added. A saddle whose first forces reach 0.15 eV/Å (rms) is also tested by a step off it, if any step is left.", "The values leave out spin–orbit coupling."], "caution": "Some of these results are doubtful; see the notes after them.", "structure": {"cell": {"a": 5.44, "c": 4.299}, "sites": [["W", "1a", 0, 0, 0], ["Ru", "1d", "1/3", "2/3", 0.5], ["Ru", "3j", 0.4966, 0.5034, 0], ["Ru", "3k", 0.8309, 0.1691, 0.5]], "relaxed_in": "r²SCAN", "starting_structure": "an ordered model of a disordered alloy, made by putting other elements into a structure from the Materials Project or the Crystallography Open Database and relaxing it with the learned potential PET-OMat"}, "values": {"barrier_in_all_three_directions_eV": 2.19, "hops_calculated_in_DFT": [{"between": "Ru2 and Ru2", "length_Å": 2.66, "direction": "along a", "saddle_above_the_lowest_form_eV": 1.86}, {"between": "Ru2 and Ru3", "length_Å": 2.67, "saddle_above_the_lowest_form_eV": 2.19}], "energy_above_the_lowest_form_eV": {"Ru2": 0.0, "Ru3": 0.17}, "neighbours_of_the_moving_atom": {"at_the_limiting_saddle": "3 Ru at 2.48 Å and 1 W at 2.48 Å", "nearest_other_atom_there": "Ru at 2.96 Å", "nearest_Ru_there_had_they_not_moved": "2.32 to 2.37 Å", "nearest_Ru_when_it_is_on_its_lattice_site": "10 at 2.67 to 2.76 Å"}, "size_correction_in_the_barrier_eV": 0.0, "by_the_learned_potential_alone": {"barrier_in_all_three_directions_eV": 1.94, "energies_along_the_limiting_hop_without_size_correction_eV": [0.03, 0.55, 1.47, 1.92, 1.3, 0.44, 0.01], "limiting_hop_bows_by_Å": 0.0}}, "ground_state": {"method": "r²SCAN", "program": "dft", "energy_above_hull_meV_per_atom": 0, "magnetic_order": "none"}, "notes_on_the_results": {"notes": ["As the potential relaxes it, without DFT, the vacancy is lowest at Ru3. It is 0.02 eV higher at Ru2 and 0.52 eV higher at Ru1.", "On the potential's vacancy and saddle, r²SCAN found forces of 0.16 eV/Å (rms). Relaxing them in r²SCAN moved atoms by up to 0.06 Å. That took 1 step for the vacancy and 1 step for the saddle.", "The easiest path, which crosses the crystal in the ab plane, takes 2.17 eV, by a calculation that rests partly on structures which only the potential relaxed.", "In the supercell the potential has 1.92 eV for the saddle that limits its own easiest path, and on the same structures, with no atom moved, a second potential, PET-OMat, has 2.13 eV.", "The search follows a limited number of forms and hops, and can miss a lower path. Of 9 candidate hops, 7 were followed to a saddle."]}, "run_times": {"this_property": ["The learned potential PET-MAD, relaxations and nudged elastic bands for a vacancy's hops (47 atoms, at least 7 paths, minima and saddles relaxed again with 287 atoms): 3.1 min on 16 vCPUs (AMD EPYC).", "The learned potential PET-MAD, finite-difference Hessian to precondition DFT's steps, 4 runs (47 atoms): 31 to 42 s each on 4 vCPUs (AMD EPYC), summing to 2.5 min.", "r²SCAN single point, 10 runs (47 atoms, 5×5×5 k-mesh): 50 s to 3.3 min each on 16 vCPUs (AMD EPYC), summing to 17 min.", "Together these used 5.6 vCPU-hours."]}}